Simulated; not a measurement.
{"formula": "Rh6Ir2Cu", "space_group": "C2/m", "property": "electric field gradients and quadrupole couplings", "method": {"name": "r²SCAN", "program": "dft", "known_error": "These runs use's own PAW data, which differ from the ground state's."}, "notes": ["The gradients are for atoms at rest. Vzz is the tensor's principal value of largest size. A coupling is the size of eQVzz/h, for the isotope's tabulated quadrupole moment Q (Stone, IAEA, INDC(NDS)-0833, 2021). A site's number counts its element's sites in the structure's order.", "Spin–orbit coupling is left out, which can move the gradients at and beside Ir. In our tests it moved some heavy elements' by next to nothing, and Bi's in Bi₂Se₃ by over half."], "caution": "Some of these results are doubtful; see the notes after them.", "structure": {"cell": {"a": 8.473, "b": 3.788, "c": 8.05, "beta": 108.4}, "sites": [["Rh", "4i", 0.001, 0, 0.331], ["Rh", "4i", 0.3324, 0, 0.4437], ["Rh", "4i", 0.3341, 0, 0.1076], ["Ir", "4i", 0.3301, 0, 0.7769], ["Cu", "2a", 0, 0, 0]], "relaxed_in": "r²SCAN", "starting_structure": "a calculated one from the Alexandria database"}, "values": {"sites": {"Rh1": {"Vzz_1e21_V_per_m2": 1.28, "asymmetry": 0.98}, "Rh2": {"Vzz_1e21_V_per_m2": -1.23, "asymmetry": 0.92}, "Rh3": {"Vzz_1e21_V_per_m2": 0.88, "asymmetry": 0.14}, "Ir": {"Vzz_1e21_V_per_m2": -3.96, "asymmetry": 0.58, "Vzz_axis": "at 36° to its shortest bond (to Rh)", "isotope": "191Ir", "quadrupole_coupling_size_MHz": 78.1, "highest_NQR_line_MHz": 41.2}, "Cu": {"Vzz_1e21_V_per_m2": 0.53, "asymmetry": 0.64, "isotope": "63Cu", "quadrupole_coupling_size_MHz": 2.82, "highest_NQR_line_MHz": 1.5}}}, "ground_state": {"method": "r²SCAN", "program": "dft", "energy_above_hull_meV_per_atom": 32, "magnetic_order": "none"}, "notes_on_the_results": {"notes": ["By Löwdin's projections in the DFT code, Ir's d orbitals hold 7.84 electrons, and dxy + dx²−y² − (dxz + dyz)/2 − dz² is +0.02, with z along the axis of Vzz. These counts move charge from anions to cations, so they compare only between sites with like neighbours, and to about 0.03 electron. A positive imbalance makes Vzz more positive, but uneven p orbitals, which aren't counted, often outweigh it.", "The gradient at Ir is less sure than the known error says.", "At Rh1, Rh2, Rh3 and Cu, a coarser mesh of k-points may change the gradient by up to a quarter, or by 0.04 × 10²¹ V/m² where it is small.", "Where the asymmetry is near 1, Vzz's sign and axis say little."]}, "run_times": {"this_property": ["r²SCAN single point with electric field gradients (9 atoms, 3,456 k-points): 47 s on 16 vCPUs (Intel Xeon).", "r²SCAN single point with electric field gradients on a coarser k-mesh as a check (9 atoms, 1,600 k-points): 2.6 min on 4 vCPUs (Intel Xeon).", "r²SCAN single point (9 atoms, 768 k-points): 32 s on 16 vCPUs (Intel Xeon).", "Together these used 31 vCPU-minutes."]}}